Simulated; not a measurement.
{"material": "amorphous SiO₂/largely crystalline HfO₂ with an oxide layer of 75% Ti and 25% Bi", "family": "dipole layers between amorphous silica and largely crystalline hafnia", "design": {"dopant": "Ti", "codopant": "Bi", "share": 25}, "added_cations_1e14_per_cm2": {"Bi": 1.81, "Ti": 5.44}, "method": "Learned potentials made this structure. NEP89 quenched the two films, and PET-MAD relaxed them, and then, with every mass set to 25 u, melted the middle of the stack at 5000 K, held it at 3200 K for 4.5 ps, cooled it to 1400 K in 9 ps and then to 100 K, and relaxed it. r²SCAN at 500 eV (PAW, Γ point, dipole correction) then relaxed it for up to 12 steps, towards 0.12 eV/Å. Atoms tagged 0 stayed where the potentials put them, and those tagged 2 moved as one body. The undoped stacks' and crystalline oxides' values were calculated beforehand in the DFT code, with the same PAW files. A threshold shift is the vacuum step of a blank, which is the same stack with a layer of HfO₂, less this stack's.", "check_against_measurements": "This method missed its check: for six elements, differences between mean shifts were 0.32 V off, where 0.25 was allowed and predicting no change gives 0.44. That supports a large change's direction, and not its size. The other quantities are unchecked. No measured shift was compared for Bi. Measured with Ti alone, in other stacks: about +0.25 V for 1 nm of its oxide (Maeng et al., Applied Physics Letters 96, 082905, 2010).", "limits": "There is no silicon channel, gate metal or fixed charge, and the layer was put at the interface by hand. The potentials have no explicit long-range electrostatics. PET-MAD's energies favour large dipoles more than r²SCAN's do, so it probably exaggerates differences between layers. The slab's free faces can set its gap. The melt's height is fixed by an assumed volume for each oxide, which the added thickness mostly repeats.", "note": "This is one small glass. Its step scatters from glass to glass by 0.6 to 1.2 V, depending on the layer, so only the mean of many is a prediction. A state's shares are as the DFT code divides it among the atoms, and another division would give other shares.", "zero_of_the_shifts": "The blank only adds HfO₂ to HfO₂, which should shift nothing, yet its vacuum step lies 0.26 ± 0.05 V from that of the stack with no layer, for an unknown cause. So the zero of these shifts is unsure by about that much, and those from the blank were mostly more negative than the measured ones.", "threshold_shift_of_all_cells_V": {"mean": -0.28, "standard_error": 0.057, "cells": 126, "mean_from_the_stack_with_no_layer": -0.018}, "r2SCAN": {"vacuum_step_hafnia_less_silica_eV": -2.107, "slab_gap_eV": 3.098, "highest_filled_state_shares": {"Si": 0.0, "O": 0.83, "Hf": 0.04, "Ti": 0.01, "Bi": 0.11}, "lowest_empty_state_shares": {"Si": 0.01, "O": 0.18, "Hf": 0.02, "Ti": 0.79, "Bi": 0.0}, "threshold_shift_V": 0.413, "largest_force_left_eV_per_angstrom": 0.106, "dopants": {"Bi": {"effective_coordination_number": 4.14, "oxygen_bond_angstrom": 2.217, "share_of_its_oxygens_on_Si": 0.0, "share_of_its_oxygens_on_Hf": 0.78}, "Ti": {"effective_coordination_number": 4.25, "oxygen_bond_angstrom": 1.857, "share_of_its_oxygens_on_Si": 0.3, "share_of_its_oxygens_on_Hf": 0.43}}, "Si_O_Si_bridges": 44, "oxygens_on_one_Si": 8, "O_O_bonds": 0}, "structure_from_the_learned_potentials": {"cell_angstrom": [10.5, 10.5, 29.0], "elements": "Si O O O O O Si O O O O O Si Si O Si O O O Si O O O Si O Si Si Si O O Si Si O Si Si Si O O O Si Si O Si O O Si O O O O O Si O Si O O O O Si O Si O Si O O O O O O O O O O O O O O O Hf Hf O O O O O Hf Hf Hf Hf O O O O O O O Hf O Hf Hf O Hf O Hf Hf O O O O O Hf O O O O O O Hf O O O Hf O O Hf Hf O Hf O O Hf O Hf Hf O Hf O O O O O O Hf Hf O O Ti Ti O O O Ti O O Ti Ti O O O Bi O O O O Bi O Ti", "tags": "11011111001111111000010010000111011000100000100000101010101000101110011111122212122121211121221121222221222111211212211212111112221221221112221111111111111111111111111", "positions_angstrom": [[9.932, 2.352, 11.396], [1.509, 5.219, 9.947], [5.498, 1.942, 7.636], [6.287, 1.864, 19.878], [8.393, 2.316, 11.92], [3.252, 7.004, 10.38], [2.227, 6.487, 9.25], [2.852, 0.364, 11.911], [8.62, 5.064, 6.536], [3.021, 6.167, 7.843], [3.01, 2.968, 11.715], [7.642, 4.903, 11.524], [6.32, 8.089, 10.651], [7.218, 3.458, 12.152], [10.116, 6.164, 14.369], [0.493, 5.162, 11.202], [7.825, 7.669, 11.073], [2.45, 4.68, 5.634], [6.457, 4.384, 7.865], [3.416, 8.642, 6.097], [3.221, 0.674, 7.276], [8.251, 5.872, 9.096], [1.993, 8.897, 6.893], [6.089, 3.212, 6.814], [4.293, 5.95, 12.612], [8.752, 9.887, 7.158], [2.376, 6.126, 6.328], [6.188, 8.374, 7.648], [5.011, 3.895, 5.81], [4.086, 1.829, 9.763], [4.366, 5.984, 10.993], [4.352, 3.045, 10.831], [9.232, 0.253, 5.859], [8.351, 6.154, 10.702], [1.591, 2.168, 15.184], [0.744, 7.982, 7.42], [3.233, 3.182, 7.629], [9.786, 8.64, 7.331], [1.087, 7.599, 8.952], [7.53, 5.58, 7.652], [8.826, 3.444, 6.438], [0.48, 1.343, 7.476], [0.002, 1.269, 5.917], [3.533, 9.895, 5.067], [5.742, 6.59, 10.474], [3.462, 3.5, 6.03], [7.404, 2.807, 5.966], [4.726, 8.61, 7.031], [8.807, 0.345, 8.478], [3.287, 2.171, 5.123], [7.377, 7.366, 15.953], [3.953, 1.818, 8.178], [0.603, 1.862, 12.39], [2.821, 0.724, 5.67], [4.292, 4.548, 10.255], [9.991, 2.781, 5.51], [5.811, 2.88, 11.532], [9.069, 2.975, 7.98], [0.918, 5.236, 14.234], [6.768, 6.92, 7.23], [9.789, 1.638, 8.537], [0.836, 6.633, 6.49], [2.231, 1.755, 12.434], [7.237, 9.408, 6.984], [5.485, 8.997, 11.668], [10.267, 1.553, 10.047], [10.127, 3.86, 10.951], [3.229, 7.18, 5.416], [1.272, 0.677, 5.156], [9.903, 6.338, 11.15], [4.667, 7.658, 15.312], [6.209, 8.765, 9.199], [8.986, 5.504, 20.337], [6.247, 8.882, 20.065], [8.979, 1.861, 20.112], [10.082, 5.401, 23.884], [2.025, 5.407, 23.923], [7.593, 3.659, 22.115], [2.525, 1.915, 18.44], [0.877, 0.151, 23.504], [6.614, 0.046, 18.166], [10.119, 3.651, 21.926], [2.026, 8.9, 23.923], [4.114, 6.647, 17.944], [4.826, 5.413, 23.865], [10.404, 0.204, 19.751], [3.457, 8.906, 22.389], [10.482, 3.593, 19.917], [2.495, 5.333, 18.585], [3.731, 8.82, 20.059], [4.828, 1.912, 23.867], [0.974, 8.974, 19.867], [10.119, 7.153, 21.927], [4.868, 7.158, 21.906], [1.086, 1.902, 20.037], [8.349, 4.651, 16.178], [8.71, 5.409, 22.411], [3.754, 3.666, 18.378], [8.709, 1.909, 22.411], [0.877, 7.154, 23.505], [7.595, 7.161, 22.115], [6.118, 0.161, 23.498], [4.827, 8.91, 23.863], [9.393, 7.029, 16.035], [0.878, 3.652, 23.506], [2.339, 0.153, 22.105], [4.867, 3.656, 21.91], [5.07, 0.235, 13.814], [1.454, 7.036, 18.385], [3.67, 5.494, 20.254], [6.119, 3.66, 23.498], [8.239, 10.44, 15.368], [9.105, 3.867, 18.481], [7.267, 5.41, 23.928], [3.778, 1.898, 20.269], [2.341, 3.656, 22.108], [10.082, 8.909, 23.883], [7.74, 8.862, 18.731], [9.034, 7.144, 18.279], [2.029, 1.902, 23.923], [7.011, 3.593, 13.767], [6.119, 7.16, 23.495], [6.226, 5.401, 20.124], [1.035, 5.327, 20.1], [5.022, 7.134, 19.779], [7.725, 5.404, 18.791], [1.117, 0.357, 18.045], [3.458, 1.905, 22.391], [7.269, 1.912, 23.933], [7.591, 0.162, 22.117], [5.165, 3.58, 19.792], [7.266, 8.912, 23.929], [3.457, 5.408, 22.391], [5.119, 0.173, 19.756], [2.338, 7.156, 22.104], [8.709, 8.911, 22.409], [8.988, 8.879, 20.29], [0.511, 0.971, 15.163], [3.875, 0.37, 18.208], [4.866, 0.159, 21.91], [10.086, 1.902, 23.879], [10.117, 0.149, 21.924], [10.49, 7.141, 19.814], [7.761, 1.9, 18.323], [9.338, 2.045, 16.879], [0.731, 3.69, 15.02], [6.863, 3.777, 15.555], [10.083, 3.897, 16.806], [1.223, 5.037, 12.645], [0.103, 5.594, 16.824], [2.261, 5.934, 14.834], [9.785, 0.153, 16.252], [1.144, 3.665, 18.131], [6.527, 7.128, 18.277], [4.16, 9.81, 12.639], [5.68, 6.753, 16.48], [6.653, 3.73, 18.267], [6.593, 2.086, 16.27], [2.608, 2.012, 13.97], [6.15, 0.06, 15.687], [5.596, 5.068, 15.879], [10.23, 8.797, 16.246], [3.102, 8.44, 13.312], [2.499, 2.199, 16.469], [2.391, 9.006, 18.139], [9.051, 10.42, 18.205], [3.59, 6.903, 14.019]]}, "structure_after_r2SCAN": {"cell_angstrom": [10.5, 10.5, 29.0], "elements": "Si O O O O O Si O O O O O Si Si O Si O O O Si O O O Si O Si Si Si O O Si Si O Si Si Si O O O Si Si O Si O O Si O O O O O Si O Si O O O O Si O Si O Si O O O O O O O O O O O O O O O Hf Hf O O O O O Hf Hf Hf Hf O O O O O O O Hf O Hf Hf O Hf O Hf Hf O O O O O Hf O O O O O O Hf O O O Hf O O Hf Hf O Hf O O Hf O Hf Hf O Hf O O O O O O Hf Hf O O Ti Ti O O O Ti O O Ti Ti O O O Bi O O O O Bi O Ti", "tags": "11011111001111111000010010000111011000100000100000101010101000101110011111122212122121211121221121222221222111211212211212111112221221221112221111111111111111111111111", "positions_angstrom": [[9.961, 2.256, 11.437], [1.471, 5.187, 9.965], [5.498, 1.942, 7.636], [6.278, 1.729, 20.119], [8.416, 2.226, 11.955], [3.214, 6.929, 10.431], [2.208, 6.45, 9.26], [2.887, 0.218, 12.011], [8.62, 5.064, 6.536], [3.021, 6.167, 7.843], [3.069, 2.813, 11.865], [7.638, 4.805, 11.513], [6.293, 7.996, 10.651], [7.24, 3.367, 12.169], [10.146, 6.034, 14.538], [0.501, 5.109, 11.26], [7.783, 7.566, 11.107], [2.45, 4.68, 5.634], [6.457, 4.384, 7.865], [3.416, 8.642, 6.097], [3.221, 0.674, 7.276], [8.262, 5.839, 9.101], [1.993, 8.897, 6.893], [6.089, 3.212, 6.814], [4.325, 5.884, 12.656], [8.752, 9.887, 7.158], [2.376, 6.126, 6.328], [6.188, 8.374, 7.648], [5.011, 3.895, 5.81], [4.062, 1.798, 9.771], [4.338, 5.911, 11.03], [4.35, 2.949, 10.898], [9.232, 0.253, 5.859], [8.343, 6.073, 10.713], [1.532, 2.021, 15.305], [0.744, 7.982, 7.42], [3.233, 3.182, 7.629], [9.786, 8.64, 7.331], [1.089, 7.579, 8.951], [7.53, 5.58, 7.652], [8.826, 3.444, 6.438], [0.48, 1.343, 7.476], [0.002, 1.269, 5.917], [3.533, 9.895, 5.067], [5.694, 6.507, 10.444], [3.462, 3.5, 6.03], [7.404, 2.807, 5.966], [4.726, 8.61, 7.031], [8.807, 0.345, 8.478], [3.287, 2.171, 5.123], [7.381, 7.142, 16.146], [3.953, 1.818, 8.178], [0.622, 1.709, 12.419], [2.821, 0.724, 5.67], [4.231, 4.455, 10.345], [9.991, 2.781, 5.51], [5.83, 2.786, 11.563], [9.069, 2.975, 7.98], [0.938, 5.105, 14.319], [6.768, 6.92, 7.23], [9.789, 1.638, 8.537], [0.836, 6.633, 6.49], [2.246, 1.6, 12.535], [7.237, 9.408, 6.984], [5.456, 8.866, 11.706], [10.284, 1.542, 10.042], [10.172, 3.779, 11.075], [3.229, 7.18, 5.416], [1.272, 0.677, 5.156], [9.882, 6.258, 11.207], [4.69, 7.469, 15.45], [6.206, 8.714, 9.217], [8.964, 5.376, 20.537], [6.239, 8.757, 20.244], [8.975, 1.736, 20.302], [10.066, 5.266, 24.09], [2.009, 5.272, 24.13], [7.577, 3.524, 22.322], [2.51, 1.782, 18.607], [0.861, 0.017, 23.71], [6.626, -0.052, 18.371], [10.103, 3.516, 22.133], [2.01, 8.766, 24.13], [4.107, 6.501, 18.148], [4.81, 5.278, 24.072], [10.408, 0.063, 19.951], [3.441, 8.771, 22.595], [10.466, 3.458, 20.115], [2.484, 5.198, 18.802], [3.716, 8.696, 20.261], [4.812, 1.778, 24.073], [0.969, 8.83, 20.086], [10.103, 7.018, 22.134], [4.852, 7.023, 22.113], [1.078, 1.772, 20.232], [8.367, 4.442, 16.303], [8.694, 5.274, 22.618], [3.745, 3.532, 18.576], [8.693, 1.774, 22.617], [0.861, 7.019, 23.712], [7.579, 7.026, 22.322], [6.102, 0.026, 23.705], [4.81, 8.776, 24.069], [9.399, 6.878, 16.205], [0.862, 3.518, 23.712], [2.323, 0.018, 22.312], [4.851, 3.521, 22.117], [5.108, 0.05, 13.944], [1.43, 6.898, 18.58], [3.658, 5.362, 20.461], [6.103, 3.525, 23.705], [8.12, 10.306, 15.62], [9.105, 3.763, 18.661], [7.25, 5.276, 24.134], [3.762, 1.761, 20.466], [2.325, 3.521, 22.315], [10.066, 8.774, 24.089], [7.738, 8.73, 18.916], [9.037, 7.0, 18.454], [2.012, 1.768, 24.13], [7.045, 3.531, 13.789], [6.103, 7.026, 23.702], [6.213, 5.286, 20.333], [1.021, 5.191, 20.312], [5.02, 7.0, 19.979], [7.705, 5.279, 18.999], [1.143, 0.199, 18.269], [3.442, 1.771, 22.598], [7.253, 1.777, 24.14], [7.575, 0.028, 22.323], [5.146, 3.447, 20.007], [7.25, 8.777, 24.136], [3.441, 5.273, 22.597], [5.117, 0.054, 19.956], [2.322, 7.021, 22.31], [8.693, 8.777, 22.616], [8.966, 8.73, 20.485], [0.406, 0.862, 15.308], [3.897, 0.259, 18.38], [4.85, 0.024, 22.116], [10.07, 1.768, 24.086], [10.101, 0.014, 22.131], [10.471, 7.002, 20.015], [7.753, 1.799, 18.545], [9.326, 1.889, 17.123], [0.726, 3.563, 15.111], [6.891, 3.661, 15.591], [10.096, 3.739, 16.989], [1.23, 4.996, 12.715], [0.093, 5.431, 16.999], [2.302, 5.763, 14.921], [9.705, 0.017, 16.429], [1.137, 3.533, 18.34], [6.519, 6.999, 18.474], [4.182, 9.66, 12.749], [5.673, 6.581, 16.655], [6.653, 3.584, 18.532], [6.574, 2.028, 16.39], [2.554, 1.809, 14.1], [6.041, 0.006, 15.903], [5.614, 4.897, 16.053], [10.165, 8.669, 16.401], [3.114, 8.314, 13.466], [2.404, 2.061, 16.623], [2.404, 8.856, 18.358], [9.079, 10.25, 18.399], [3.622, 6.761, 14.114]]}, "run_times": ["melt and quench of 2 cells with the learned potential PET-MAD, 64 runs (167 atoms): 2,158 to 6,281 s each on 4 vCPUs (AMD EPYC, Intel Xeon).", "r²SCAN relaxation, 128 runs (167 atoms): 103 to 1,185 s each on 16 vCPUs (AMD EPYC, Intel Xeon).", "HSE06 single point, 4 runs (167 atoms): 488 to 725 s each on 16 vCPUs (AMD EPYC, Intel Xeon)."]}